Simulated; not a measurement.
{"formula": "ZnN2F2", "space_group": "P-3m1", "property": "refractive index and optical absorption", "method": {"name": "r²SCAN+rVV10 by independent particles, moved to HSE06's gap, without excitons, local fields, phonons or spin–orbit coupling", "program": "dft", "known_error": "In our tests on 54 crystals with direct gaps over 1.2 eV, it missed the refractive index measured below the gap by 3% on average, while Abbe numbers were about a quarter too high, and absorption near the edge was often only half the measured."}, "notes": ["Local fields would lower the index and the absorption most for light polarised perpendicular to its layers. In our tests on four layered semiconductors, that index less the one within the layers was 0.2 to 0.6 too high, so a large birefringence may be half the real one, and a small one many times too small or of the wrong sign.", "The onsets rest on HSE06's gap, which is too narrow in such halides, and leave out excitons, which lower a real edge and so take back part of that error. In our tests on five, that gap lay from 1.5 eV under the measured edge of absorption to 0.3 above it.", "The remaining notes are on the crystal's structure and ground state.", "The gap in r²SCAN+rVV10 is typically 20 to 30% too narrow, by our tests."], "structure": {"cell": {"a": 3.159, "c": 7.86}, "sites": [["Zn", "1a", 0, 0, 0], ["N", "2c", 0, 0, 0.4305], ["F", "2d", "1/3", "2/3", 0.1193]], "relaxed_in": "r²SCAN+rVV10", "starting_structure": "a calculated one from the Alexandria database"}, "values": {"refractive_index_at_long_wavelengths": 1.46, "electronic_permittivity": 2.14, "refractive_index_at_589_nm": 1.47, "refractive_index_at_589_nm_by_polarisation": {"across c": 1.43, "along c": 1.54}, "birefringence_at_long_wavelengths": 0.106, "birefringence_at_589_nm": 0.11, "abbe_number": 86, "onset_of_direct_absorption_at_1_per_μm_eV": 7.74, "onset_above_band_gap_eV": 0.34, "onset_of_direct_absorption_at_10_per_μm_eV": 8.44, "direct_absorption_at_589_nm_per_μm": 0, "efficiency_of_an_ideal_solar_cell_0.5_μm_thick_by_direct_absorption_percent": 0.0}, "ground_state": {"method": "r²SCAN+rVV10", "program": "dft", "energy_above_hull_meV_per_atom": 75, "magnetic_order": "none"}, "notes_on_the_results": {"notes": ["Every transition is moved up by 1.91 eV, which makes the least direct gap 7.42 eV, as in HSE06. The band gap in HSE06 is 7.40 eV, and without phonons nothing is absorbed between the two.", "The transition across r²SCAN+rVV10's least direct gap, at A, is forbidden or nearly so: its Kane energy 2|p|²/m is under 0.01 eV. The first transition at that point whose mean Kane energy is 1 eV or more lies 1.06 eV higher.", "Direct absorption that is under 1 per μm, but can still matter in a thick piece, begins at the least direct gap of 7.42 eV.", "Some polarisation reaches 1 per μm at 7.72 eV, and at 7.91 eV all of them do, a spread of 0.19 eV. By axis, it is first reached at 7.72 eV across c and 7.91 eV along c.", "Up to 14 eV, the mean ε₂, smoothed by 0.1 eV, has peaks of 1.2 at 9.6 eV, 6.9 at 12.5 eV and 2.9 at 13.6 eV.", "The remaining notes are on the crystal's structure and ground state.", "The crystal's relaxation began in space group C2/m with 5 atoms in the primitive cell, and ended within 0.03 Å of the higher symmetry of space group P-3m1."]}, "run_times": {"this_property": ["HSE06 single point (5 atoms, 72 k-points): 5 s on 16 vCPUs (AMD EPYC).", "r²SCAN+rVV10 single point with independent-particle optics (5 atoms, 243 k-points, 35 bands, k·p interpolation between the k-points): 18 s on 4 vCPUs (AMD EPYC).", "r²SCAN+rVV10 single point with independent-particle optics (5 atoms, 243 k-points, 1 k-point for the optics, 11 empty bands): 8 s on 4 vCPUs (AMD EPYC).", "Together these used 3.1 vCPU-minutes."]}}